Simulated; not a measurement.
{"subject": "Diffusion of one Ti adatom on Ru(0001) under 3% of biaxial tension", "series": ["Adatoms on Ru(0001) under 3% of biaxial tension, in which the adatom changes", "Ti adatoms on Ru(0001), under strain, in which the biaxial strain changes"], "substrate": "The cell has Ru₆₄ and one adatom, in 11.11 × 11.11 Å at 60°, and is 21.9 Å high. It was cut from the hcp crystal (a = 2.697 Å in r²SCAN+rVV10, and r²SCAN+rVV10's c/a of 1.577), with close-packed rows along x, and its lowest 32 atoms are held. The clean slab was relaxed in each semilocal method, also from one random shake, which found nothing lower by over 0.02 eV. No other reconstruction was tried, whatever the real face does.", "method": {"r²SCAN+rVV10": "Plane-wave PAW in the DFT code, with a cutoff of 450 eV (the middle of a smooth one), 3 × 3 k-points centred on Γ, Gaussian smearing of 0.15 eV extrapolated to zero, and a dipole correction. Sites and saddles were run without spin, unless a test of each found a lower magnetic state. Each site and saddle is converged to 0.03 eV/Å on DFT's own forces, and each saddle's DFT curvature along its path is negative or nearly zero, unless a doubt says otherwise. Forces had an SCF tolerance of 1e-6 eV an atom, which is looser than the default. Each energy had the default, and the program's search for lower electronic states.", "PBEsol": "Converged in the same way at its own lattice constant (-0.2%), with a cutoff of 420 eV. Its points began at r²SCAN+rVV10's, and it had no search of its own for other sites or paths.", "RPBE": "Converged in the same way at its own lattice constant (+1.4%), with a cutoff of 420 eV. Its points began at r²SCAN+rVV10's, and it had no search of its own for other sites or paths.", "search": "The learned potential PET-MAD-S v1.6.0 and then PET-OMAD-S v1.0.0, corrected to this case's 10 r²SCAN+rVV10 points, proposed the structures. From 6 unlike places it found 1 site and traced 1 path between sites, and 1 exchange with one surface atom, of which DFT followed the lowest if it came within about 0.6 eV of the hops. Every energy here is DFT's, but which sites a saddle joins, and the stability of each point in other directions, rest on that corrected potential. An exchange that DFT didn't follow can still end far below the adatom's lowest site.", "left_out": "The energies have no zero-point or thermal part, and no spin–orbit coupling. The cell is neutral, and the surface has no defects but those named."}, "known_errors": ["No measurement on a strained, capped, alloyed or partly covered metal was compared. Against 87 measured barriers on flat faces, mostly of metals, r²SCAN+rVV10's median error is 26% (0.08 eV), more often too high than too low, which misses our mark of 20%. Between cases that share an adatom or a substrate and differ by over 0.1 eV, it has the right order in 169 of 186 pairs, with a mean error of 47% of the mean difference. The measurements have errors too, and those of different laboratories sometimes differ severalfold. On the 67 that all three have, the median errors are 25% in r²SCAN+rVV10, 26% in PBEsol and 19% in RPBE.", "Against 26 measured adsorption energies of metal atoms, nearly all on metals, r²SCAN+rVV10's median error is 26% (0.53 eV; always guessing the measured median gives 15%), and it binds too strongly in 21. That misses our mark of 10%.", "A harder search from other starts, begun on another potential, was made for 24 random cases of this sort. It changed none of 31 barriers by over 0.03 eV, and 2 more had a value in only one of the searches. Rearranged structures are only met by chance, and it met one over 0.1 eV below the usual search's lowest in 1 of those cases. In one its lowest site was 1.6 eV (20%) higher.", "In 15 random cases on flat metals, two more layers with a finer k-mesh and more vacuum changed barriers by a mean of 0.01 eV (2% of their mean size) and at most 0.03 eV, and adsorption energies by a mean of 0.04 eV (1% or less of their mean size) and at most 0.14 eV. In 1 case the larger cell gave no barrier. In one more the two cells' lowest sites were unlike structures, 2.8 eV apart.", "In 11 random cases on flat metals, a wider cell changed barriers by a mean of 0.01 eV (3% of their mean size) and at most 0.07 eV, and adsorption energies by a mean of 0.04 eV (1% of their mean size) and at most 0.11 eV. In one more the two cells' lowest sites were unlike structures, 1.1 eV apart."], "meanings": "An adsorption energy is from the clean slab and the free atom, and is negative where the atom binds. A barrier for hopping is the highest saddle on the lowest route that was found from the adatom's lowest site to a copy of it, less that site's energy. A structure counts as rearranged, and not as a site, if an atom of the slab has left its place, or if the adatom lies over 2 Å below where it would touch the slab from above (by covalent radii).", "energies_eV": {"barrier for hopping, in the easiest direction": {"r²SCAN+rVV10": 0.397, "PBEsol": 0.37, "RPBE": 0.351}, "adsorption energy": {"r²SCAN+rVV10": -6.002, "PBEsol": -6.858, "RPBE": -5.703}}, "agreement_between_methods": ["The barrier for hopping spans 0.046 eV among these 3 methods, or 12% of their mean size.", "The adsorption energy spans 1.155 eV among these 3 methods, or 19% of their mean size.", "They agree on the sign of each energy that more than one of them gives."], "rates_per_second": {"about": "At 25, 100, 250 and 400 °C, for crossing one copy of that saddle from the site that its barrier counts from, by transition-state theory with no tunnelling or recrossing. Every method takes r²SCAN+rVV10's prefactors, which treat the adatom alone, on a held slab, as a quantum harmonic oscillator. The prefactors haven't been checked against measurements, and an error of 0.1 eV in a barrier changes a rate 49-fold at 25 °C and 5.6-fold at 400 °C.", "hopping, in the easiest direction": {"prefactor": "5.3e12, 5.3e12, 5.2e12, 5.2e12 (from vibrations of 3.4, 3.4 and 8.6 THz at the site, and 2.3 and 8.3 THz across the saddle)", "r²SCAN+rVV10": "1.0e6, 2.3e7, 7.8e8, 5.6e9", "PBEsol": "3.0e6, 5.3e7, 1.4e9, 8.9e9", "RPBE": "6.2e6, 9.6e7, 2.2e9, 1.2e10", "fastest_over_slowest": "6, 4.2, 2.8, 2.2"}}, "routes_in_r²SCAN+rVV10": {"barrier for hopping, in the easiest direction": "Routes of this height span the whole plane. On the corrected potential one of them has 1 move, of 2.8 Å, and advances by (-2.8, 0.0) Å."}, "sites_and_saddles_in_r²SCAN+rVV10": {"lowest site": {"place": "an hcp hollow (above an atom of the second layer)", "nearest_neighbours_A": "3 Ru at 2.37", "height_over_the_clean_slab's_outermost_atom_A": 1.69, "most_displaced_atom_of_the_slab": "Ru, by 0.13 Å", "adatom's_Bader_charge_e": 1.1, "adatom's_Hirshfeld_moment_muB": 0.01, "cell's_moment_muB": 2.17, "change_in_the_work_function_eV": -0.64, "atoms_around_the_adatom_A": "Ti 0.00 0.00 0.00; Ru 0.00 1.72 -1.64; Ru -1.49 -0.86 -1.64; Ru 1.49 -0.86 -1.64; Ru -2.79 1.61 -1.67; Ru 2.79 1.61 -1.67; Ru 0.00 -3.22 -1.67; Ru 0.00 0.00 -3.69"}, "saddle of the hop": {"energy_over_the_lowest_site_eV": 0.397, "place": "an fcc hollow (above no atom of the second layer)", "nearest_neighbours_A": "1 Ru at 2.33, 2 Ru at 2.38", "height_over_the_clean_slab's_outermost_atom_A": 1.71, "most_displaced_atom_of_the_slab": "Ru, by 0.11 Å", "adatom's_Bader_charge_e": 1.1, "adatom's_Hirshfeld_moment_muB": 0.0, "change_in_the_work_function_eV": -0.64, "adatom's_rough_share_of_the_motion_along_the_path": 0.82, "atoms_around_the_adatom_A": "Ti 0.00 0.00 0.00; Ru 0.00 -1.65 -1.65; Ru 1.45 0.91 -1.65; Ru -1.45 0.91 -1.65; Ru 2.78 -1.56 -1.69; Ru -2.78 -1.56 -1.69; Ru 0.00 3.25 -1.69; Ru 1.38 -0.75 -3.72; Ru -1.38 -0.75 -3.72; Ru 0.00 1.65 -3.73"}}, "clean_surface": {"work_function_eV": {"r²SCAN+rVV10": 4.99, "PBEsol": 5.04, "RPBE": 4.7}, "top_layer's_d_band_centre_from_the_Fermi_level_eV": {"r²SCAN+rVV10": {"Ru": -1.47}}}, "free_atom": {"moment_muB": {"r²SCAN+rVV10": 4.0, "PBEsol": 4.0, "RPBE": 3.7}, "note": "Each is that method's lowest state, while the real atom has 2 unpaired electrons (by ASE's table)."}, "run_times": ["r²SCAN+rVV10 relaxation of a bulk metal in the DFT code (2 atoms): 12 s on 8 vCPUs (AMD EPYC).", "r²SCAN+rVV10 relaxation of a clean slab (64 atoms): 934 s on 16 vCPUs (AMD EPYC).", "search for sites and paths on the learned potential PET-MAD-S v1.6.0 (65 atoms): 214 s on 8 vCPUs (Intel Xeon).", "r²SCAN+rVV10 single points that steer the search in the DFT code, 2 runs (65 atoms): 496 to 565 s each on 16 vCPUs (AMD EPYC, Intel Xeon).", "search for sites and paths on the learned potential PET-OMAD-S v1.0.0, corrected to the DFT points so far, 3 runs (65 atoms): 84 to 156 s each on 8 vCPUs (AMD EPYC).", "r²SCAN+rVV10 points that settle a minimum, and its search for lower states, in the DFT code, 2 runs (65 atoms): 1,168 to 2,454 s each on 16 vCPUs (AMD EPYC, Intel Xeon).", "r²SCAN+rVV10 points that settle a saddle, and its search for lower states, in the DFT code (65 atoms): 1,559 s on 16 vCPUs (AMD EPYC).", "r²SCAN+rVV10 single point of a clean slab, with the search for lower states, in the DFT code (64 atoms): 1,175 s on 16 vCPUs (AMD EPYC).", "r²SCAN+rVV10 states of a free atom in the DFT code (1 atoms): 146 s on 8 vCPUs (AMD EPYC).", "r²SCAN+rVV10 single points for the adatom's vibrations in the DFT code, 2 runs (65 atoms): 422 to 1,626 s each on 16 vCPUs (AMD EPYC 9755, Intel Xeon).", "PBEsol relaxation of a bulk metal in the DFT code (2 atoms): 8 s on 8 vCPUs (AMD EPYC).", "PBEsol relaxation of a clean slab, 2 runs (64 atoms): 25 to 280 s each on 16 vCPUs (AMD EPYC).", "PBEsol single point of a clean slab, with the search for lower states, in the DFT code (64 atoms): 391 s on 16 vCPUs (AMD EPYC).", "PBEsol states of a free atom in the DFT code (1 atoms): 24 s on 8 vCPUs (AMD EPYC).", "PBEsol points that settle a minimum, and its search for lower states, in the DFT code (65 atoms): 339 s on 16 vCPUs (Intel Xeon).", "PBEsol points that settle a saddle, and its search for lower states, in the DFT code (65 atoms): 289 s on 16 vCPUs (AMD EPYC).", "RPBE relaxation of a bulk metal in the DFT code (2 atoms): 8 s on 8 vCPUs (AMD EPYC).", "RPBE relaxation of a clean slab, 2 runs (64 atoms): 18 to 343 s each on 16 vCPUs (AMD EPYC).", "RPBE single point of a clean slab, with the search for lower states, in the DFT code (64 atoms): 341 s on 16 vCPUs (AMD EPYC).", "RPBE states of a free atom in the DFT code (1 atoms): 65 s on 8 vCPUs (AMD EPYC).", "RPBE points that settle a minimum, and its search for lower states, in the DFT code (65 atoms): 458 s on 16 vCPUs (Intel Xeon).", "RPBE points that settle a saddle, and its search for lower states, in the DFT code (65 atoms): 679 s on 16 vCPUs (Intel Xeon)."]}